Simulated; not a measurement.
{"formula": "La2AlTe", "space_group": "Cmcm", "property": "relaxed structure and formation energy", "method": {"name": "r²SCAN+rVV10", "program": "dft", "known_error": "On compounds with a large volume per atom in our tests, it missed measured formation enthalpies by 0.06 eV per atom and volumes by 1.7% on average. Its competing phases and elements may have used any of our builds. Put on one zero, their energies agreed within 0.13 meV per atom in nine of ten, but about one magnetic run in fifty ended in another state."}, "notes": ["A learned potential took the relaxation's first steps, and DFT finished it. No distortion of lower symmetry was looked for, except any that an order of spins or orbitals brings, so the crystal may be unstable against one.", "The states at the Fermi level are averaged over about 0.1 eV.", "A label such as La1 counts that element's sites, in the structure's order.", "The formation energy is relative to double hcp La, fcc Al and trigonal Te.", "Our list of phases has no other structure of this formula, so none was compared."], "values": {"formation_energy_eV_per_atom": -1.121, "energy_above_hull_meV_per_atom": 33, "cohesive_energy_eV_per_atom": 4.8, "band_gap_eV": 0.0, "states_at_fermi_level_per_eV_per_atom": 0.39, "unenhanced_sommerfeld_coefficient_mJ_per_K2_per_mol_of_atoms": 0.93, "density_g_per_cm3": 5.6, "volume_Å3_per_atom": 32.04, "magnetic_order": "antiferromagnetic", "kind_of_order_is_decided_in_this_method": true, "net_moment_μB_per_formula_unit": 0.0, "formation_energy_with_spin_orbit_eV_per_atom": -1.12, "band_gap_with_spin_orbit_eV": 0.0, "states_at_fermi_level_with_spin_orbit_per_eV_per_atom": 0.39, "dimensions_of_bonding": 3, "is_polar": false, "nearest_neighbours_Å": {"Al–Al": 2.77, "La–Te": 3.23}, "neighbours": {"La1": "1 Te at 3.23 Å, 6 Al (4 at 3.30 and 2 at 3.34 Å) and 2 La at 3.82 Å", "La2": "5 Te (4 at 3.26 and 1 at 3.27 Å) and 1 Al at 3.48 Å", "Al": "2 Al at 2.77 Å (106° apart) and 7 La (4 at 3.30, 2 at 3.34 and 1 at 3.48 Å)", "Te": "6 La (1 at 3.23, 4 at 3.26 and 1 at 3.27 Å) [TeLa₆ octahedron, angles 82 to 98°]"}, "lowest_mixture_of_other_formulas": [{"formula": "LaAl", "space_group": "Cmcm", "share_of_atoms": 0.5, "formation_energy_eV_per_atom": -0.467, "structure_is_from": "the Materials Project"}, {"formula": "LaTe", "space_group": "Fm-3m", "share_of_atoms": 0.5, "formation_energy_eV_per_atom": -1.842, "structure_is_from": "the Materials Project"}], "energy_above_that_mixture_meV_per_atom": 33}, "structure": {"cell": {"a": 4.675, "b": 24.743, "c": 4.431}, "sites": [["La", "4c", 0, 0.063, 0.25], ["La", "4c", 0, 0.3257, 0.25], ["Al", "4c", 0, 0.4663, 0.25], ["Te", "4c", 0, 0.1934, 0.25]], "relaxed_in": "r²SCAN+rVV10", "before_relaxation": {"source": "a calculated one from the Alexandria database", "space_group": "Cmcm", "cell": {"a": 4.691, "b": 24.765, "c": 4.434}, "sites": [["La", "4c", 0, 0.0625, 0.25], ["La", "4c", 0, 0.3233, 0.25], ["Al", "4c", 0, 0.4659, 0.25], ["Te", "4c", 0, 0.1922, 0.25]]}}, "notes_on_the_results": {"notes": ["The values with spin–orbit coupling rest on a further run, with no atom moved and the spins started along c. All the others leave it out. The coupling's change in the states at the Fermi level is only rough, above all near a band's edge, since its tetrahedra aren't corrected for the bands' curvature.", "The hull is built from a list of measured and predicted phases of these elements, in the same method. Most of those were relaxed by a learned potential and then loosely by DFT, which in a few left the potential's cell as it was. Unlike the crystal, the competing phases and elements weren't searched for opposed orders of spins that no one atom holds, which could lower some of them.", "The relaxed crystal is itself among the listed phases, one from Alexandria.", "Each spin is spread over several atoms or lies between them. The spin density's absolute value adds up to 0.71 μB per formula unit, and the moments within atomic spheres, without their signs, to 0.24. The state that counts as parallel spins has a net moment of 0.22 μB per formula unit, though part of that state's own spin density is opposed, so that its absolute value adds up to 0.35. DFT often gives a metal weak moments that the real one lacks, so this one's may not be real."]}, "run_times": {"relaxation_and_ground_state": ["The learned potential PET-MAD, first guess at the structure, which DFT may not use (8 atoms): 12 s on 4 vCPUs (Intel Xeon).", "r²SCAN+rVV10 single point, 2 runs (spin-polarised): 3 s (8 atoms, 48 k-points) and 4 s (16 atoms, 80 k-points, light settings) on one H100 GPU.", "r²SCAN+rVV10 single point, 25 runs: from 7 s (8 atoms, 120 k-points, light settings) to 7.2 min (16 atoms, 168 k-points, spin-polarised) on 4 vCPUs, summing to 44 min.", "r²SCAN+rVV10 single point, 6 runs (spin-polarised): from 12 s (16 atoms, 60 k-points, light settings) to 4.2 min (16 atoms, 440 k-points) on 16 vCPUs, summing to 8.3 min.", "r²SCAN+rVV10 relaxation (8 atoms, 144 k-points, spin-polarised, 5 steps): 5 s on one H100 GPU.", "r²SCAN+rVV10 relaxation (16 atoms, 168 k-points, spin-polarised, 6 steps): 1.8 min on 16 vCPUs (Intel Xeon).", "r²SCAN+rVV10 single point with band energies (16 atoms, 168 k-points, bands at 111 k-points, spin-polarised): 54 s on 16 vCPUs (AMD EPYC).", "r²SCAN+rVV10 single point with density of states (16 atoms, 42 k-points, 336-point k-mesh for the density of states, spin-polarised): 7.5 min on 4 vCPUs (Intel Xeon).", "r²SCAN+rVV10+SOC single point with density of states (16 atoms, 42 k-points, 336-point k-mesh for the density of states): 18 min on 16 vCPUs (Intel Xeon).", "Together these used 11 vCPU-hours and 12 s of an H100."]}}